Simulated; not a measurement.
{"formula": "ScRh4CuAl2", "space_group": "P4/mmm", "property": "optical response and colour of a metal", "method": {"name": "r²SCAN", "program": "dft", "known_error": "In our tests on 21 metals, its reflectance near 633 nm missed the measured one by 4 percentage points in the median, but by 19 to 28 in copper, TiN and AuAl₂, and in an earlier test by 38 in VN."}, "notes": ["The spectrum is that of independent particles, without local fields or spin–orbit coupling. The free electrons' damping isn't calculated, but taken as 0.1 eV. The transitions between bands are smeared by 0.1 eV, and their lifetimes, which would smooth peaks and dips, are left out.", "A reflectance is a flat surface's at normal incidence, and the colour is that of its mirror reflection in daylight. They and ε are means over polarisations. The film is free-standing and has that mean ε, and the sunlight is AM1.5G. The sphere is far smaller than the wavelength, and a value for a range is a mean over photon energy. The dip is the lowest clear local minimum from 390 to 750 nm, and its place is only rough.", "The lowest plasmon is taken as the first energy at which ε₁ rises through zero with an ε₂ under 2, or under 5 if that zero is sharp. The strongest peak of energy loss can lie far higher. Over 8 eV ε₁ often grazes zero, so the plasmon can be many eV wide, and another zero could have counted. Its energy hasn't been tested against measurement."], "values": {"unscreened_plasma_energy_of_free_electrons_eV": 4.0, "least_unscreened_plasma_energy_over_polarisations_eV": 3.73, "polarisation_of_plasmon_and_onset": "none, as they are those of the mean ε", "lowest_plasmon_eV": 17.27, "interband_onset_eV": null, "reflectance_percent": {"450 nm": 51, "550 nm": 55, "633 nm": 50, "650 nm": 50}, "permittivity_at_633_nm": {"ε1": 6.5, "ε2": 20}, "dip_in_reflectance": {"wavelength_nm": 650, "reflectance_percent": 50}, "interband_ε2": {"0.5 eV": 40, "0.75 eV": 31, "1 eV": 29, "1.25 eV": 23, "1.5 eV": 23, "2 eV": 21, "3 eV": 12, "5 eV": 9.3}, "colour_CIELAB": {"L*": 78, "a*": -5, "b*": 2, "C*": 5}, "sunlight_absorbed_by_an_opaque_piece_percent": 45, "daylight_through_a_10_nm_film_percent": 20, "width_of_hyperbolic_range_eV": 0.0, "absorption_of_a_small_sphere_in_water_um2_per_um3": {"400 to 700 nm": 14, "700 to 1350 nm": 5.5}, "mean_interband_ε2_from_800_to_2500_nm": 28}, "structure": {"cell": {"a": 4.273, "c": 6.055}, "sites": [["Sc", "1a", 0, 0, 0], ["Rh", "4i", 0, 0.5, 0.2602], ["Cu", "1d", 0.5, 0.5, 0.5], ["Al", "1b", 0, 0, 0.5], ["Al", "1c", 0.5, 0.5, 0]], "relaxed_in": "r²SCAN", "starting_structure": "a calculated one from the Open Quantum Materials Database"}, "ground_state": {"method": "r²SCAN", "program": "dft", "energy_above_hull_meV_per_atom": 12, "magnetic_order": "none"}, "notes_on_the_results": {"notes": ["The free electrons' plasma energy is 4.00 eV (4.1 across c and 3.7 along c). The mean ε₁ first rises through zero at 0.91 eV, but with an ε₂ of 31 that is too damped to count as a plasmon. The lowest zero that is sharp, or has little loss, is the plasmon at 17.27 eV.", "The mean ε₂ of the transitions between bands is already over 1 at 0.3 eV, the lowest energy that is looked at, so no onset is given. A clear window, in which it stays under 1 just above the plasmon, is looked for only where the plasmon lies under 5 eV.", "At 633 nm, depending on the polarisation, it reflects 51% across c and 48% along c, a contrast of 3 points.", "The absorption of a small sphere of it in water has no strong, clear peak between 0.5 and 5 eV, but rises to 51 μm² per μm³ by 5 eV. The sphere's plasmon needs ε₁ near −3.5 and a small ε₂.", "From 2.87 eV to 3.93 eV, ε₁ is negative for one polarisation and positive for another, and that is the widest of several such stretches. But to count as hyperbolic it has to be larger in size than ε₂ in both, and no such range is 0.05 eV wide. Within that stretch it comes nearest at 3.08 eV, where ε is 2.6 + 12i across c and −3.6 + 14i along c."]}, "run_times": {"this_property": ["r²SCAN single point with independent-particle optics (8 atoms, 490 k-points, 245-point k-mesh for the optics, 113 bands, k·p interpolation between the k-points): 54 s on 4 vCPUs (AMD EPYC)."]}}